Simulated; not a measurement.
{"step": "CHCHCHCHCCHCH* → CHCHCCHCHCHC* + H*", "face": "Rh(100)", "about": "Part of a network of reactions for the thermal atomic layer deposition of Rh on itself. The slab was cut from the crystal at rev-vdW-DF2's lattice (a = 3.811 Å), and is 7.6 Å thick, with its lowest 60% of atoms held. In rev-vdW-DF2 its surface energy is 14% above that of the lowest face that was tried, (111). In rev-vdW-DF2's tests of this slab with Cl, CO and an adatom, a finer k-mesh than the energies' moved an energy of adsorption by up to 0.01 eV (0.6%), a wider cell (where the site was the same) by 0.007 eV (0.4%), and more held layers by 0.02 eV (1.1%), where the percentages are of those energies' mean size.", "method": "Plane-wave PAW DFT in our DFT code. rev-vdW-DF2 made the structures and vibrations, from starts that learned potentials proposed, and r²SCAN+rVV10, optB88-vdW and RPBE are single points on those structures. optB88-vdW is close kin to rev-vdW-DF2, so their agreement shows little, and RPBE has no dispersion, so it binds large fragments too weakly. A star marks what is adsorbed. Each fragment is alone in its cell on a clean face, where a film that grows is crowded and rough. Energies are electronic, with no zero-point energy unless they say so. The slab is Rh80, with its lowest 48 atoms held, in a cell of 1.16 nm² by 25 Å, with a dipole correction. Its k-mesh is 2×2 shifted for structures and 3×3 for energies, which are extrapolated from a Gaussian smearing of 0.2 eV. Each energy had a search for lower electronic states. rev-vdW-DF2's also tested for a magnet, and the other methods have spin only where it found one. Wavenumbers are with the slab held still, so by the reduced mass the stretch of a bond to one of its atoms is too low, by up to about half where that atom is much the lighter. Reactants and products are each at their lowest found, and apart, from runs that aren't among those timed here. Atoms count as bonded within 1.22 times the sum of their covalent radii plus 0.1 Å, and hollows of different stacking aren't told apart.", "search": "The learned potential PET-MAD began 18 scans and 40 guesses with the bonds half made, and refined the lowest, which it also tried at 24 other places. Another learned potential climbed from 32 copies of the lowest tops. DFT tried 3 of the lowest paths, and a lower one may exist. Moves between sites and conformers are taken to be faster than the step. One calculator jumped between all these structures, which is the likely cause of any warning on its trajectory's energy.", "known_errors": ["Against 15 barriers of small molecules on Ru, Rh, Ir and NiAl, derived from measurements (three are those of functionals that match molecular beams, one of them RPBE), the mean absolute error was 0.41 eV (46% of the mean size) in rev-vdW-DF2, 0.50 (55%) in r²SCAN+rVV10, 0.35 (39%) in optB88-vdW and 0.16 (18%) in RPBE. On average rev-vdW-DF2 put the 7 from the gas 0.56 eV (77%) too low, the 5 splittings on the surface 0.29 eV (31%) too low and the 3 recombinations 0.28 eV (22%) too high. In rev-vdW-DF2, 29 differences between them of over 0.2 eV (0.87 on average) were 58% off, and 86% had the right sign. So rev-vdW-DF2 missed our pass mark (0.2 eV and 25%, with differences under 50% off and 85% right in sign). RPBE met it. Trends between faces are barely tested. No measured case had a halogen, a precursor or a large ligand, or was on Mo or a silicide.", "A random 162 steps were searched again on PET-MAD alone, about three times as hard and from another seed. In rev-vdW-DF2 its top was over 0.1 eV lower (about 14% of a typical barrier) in 24, and that much higher in 11. Only 10 of the lower ones were converged saddles that lead to the products, and those were at most 0.5 eV lower.", "As a test of the program alone, VASP made r²SCAN+rVV10 single points on the same structures for 1099 steps of smaller fragments without spin. Its barriers differed from our DFT code's by a mean 0.004 eV (0.6% of their mean size), and by at most 0.03."], "outcome": "The top is a saddle that was converged on DFT's forces, with a negative curvature along its mode. DFT relaxations from its two sides gave the structures before and after it. Those could stop at 0.05 eV/Å, so either may be a shelf and no true minimum.", "top_above_the_reactants_eV": {"rev-vdW-DF2": 0.56, "r²SCAN+rVV10": 0.55, "optB88-vdW": 0.67, "RPBE": 0.64, "range": "0.12 eV, 20% of their mean size (0.12 eV without RPBE)"}, "reaction_energy_eV": {"rev-vdW-DF2": -0.17, "r²SCAN+rVV10": -0.25, "optB88-vdW": -0.06, "RPBE": -0.08, "range": "0.19 eV, 136% of their mean size (0.19 eV without RPBE)", "signs": "agree"}, "rates": {"about": "By transition-state theory, at kT/h over the highest in free energy of the top and the two sides, with no tunnelling, diffusion or count of equivalent paths. Where two fragments meet, a constant is per site, and is to be multiplied by both coverages. The adsorbate's atoms vibrate harmonically on a rigid slab, with imaginary modes and those under 50 cm⁻¹ raised to that, which understates the entropy of what is loosely bound.", "°C": [200, 300, 400], "forward": {"rev-vdW-DF2_zero_point_change_to_the_top_eV": -0.18, "rev-vdW-DF2_prefactor_over_the_top_at_300_°C_per_s": "2.3e+13", "log10_rate_constant_per_s": {"rev-vdW-DF2": [9.3, 10.1, 10.7], "r²SCAN+rVV10": [9.3, 10.1, 10.7], "optB88-vdW": [8.1, 9.1, 9.8], "RPBE": [8.4, 9.3, 10.0], "range": [1.2, 1.0, 0.9], "range_without_RPBE": [1.2, 1.0, 0.9]}}, "backward": {"rev-vdW-DF2_zero_point_change_to_the_top_eV": -0.02, "rev-vdW-DF2_prefactor_over_the_top_at_300_°C_per_s": "8.3e+12", "log10_rate_constant_per_s": {"rev-vdW-DF2": [5.3, 6.7, 7.6], "r²SCAN+rVV10": [4.6, 6.1, 7.1], "optB88-vdW": [5.3, 6.6, 7.6], "RPBE": [5.4, 6.7, 7.7], "range": [0.8, 0.6, 0.6], "range_without_RPBE": [0.7, 0.6, 0.5]}}}, "in_rev-vdW-DF2": {"apart": {"CHCHCHCHCCHCH*": "C to 2 Rh (×3); C to 1 Rh (×4)", "CHCHCCHCHCHC*": "C to 4 Rh; C to 1 Rh (×4); C to 2 Rh (×2)", "H*": "H to 2 Rh"}, "along_the_path": {"before": {"eV_against_the_top_on_the_structures_mesh": -0.35, "parting_C12–H13_Å": 1.11, "bonded": "C to 2 Rh (×3); C to 1 Rh (×4)"}, "top": {"eV_against_the_top_on_the_structures_mesh": 0.0, "parting_C12–H13_Å": 1.49, "bonded": "C to 2 Rh (×2); C to 1 Rh (×4); C to 4 Rh; H to 1 Rh"}, "after": {"eV_against_the_top_on_the_structures_mesh": -0.73, "parting_C12–H13_Å": 3.03, "bonded": "C to 2 Rh (×2); C to 1 Rh (×4); C to 4 Rh; H to 2 Rh"}}, "at_the_top": {"bonds_to_the_slab_Å": {"C1–Rh(s)": [2.05, 2.06], "C3–Rh(s)": [2.35], "C5–Rh(s)": [2.01, 2.06], "C6–Rh(s)": [2.38], "C8–Rh(s)": [2.18], "C10–Rh(s)": [2.21], "C12–Rh(s)": [2.0, 2.03, 2.37, 2.45], "H13–Rh(s)": [1.65]}, "own_bonds_Å": {"C1–C3": 1.45, "C3–C5": 1.43, "C5–C6": 1.46, "C6–C8": 1.45, "C8–C10": 1.45, "C10–C12": 1.43}, "bader_charge_e": -0.73, "bader_charges_e": {"C1": -0.22, "C3": -0.06, "C5": -0.19, "C6": -0.07, "C8": -0.07, "C10": -0.06, "C12": -0.33}, "work_function_eV": {"clean": 5.37, "with_it": 4.53}, "d_band_centre_of_the_bonded_atoms_when_clean_eV": -1.69, "largest_move_of_a_slab_atom_Å": 0.17, "wavenumbers_cm-1": "708i 118 176 228 245 310 338 344 355 426 447 468 496 500 544 575 692 723 774 810 849 892 927 982 1068 1138 1150 1161 1184 1296 1330 1371 1373 1805 2954 2971 2975 3013 3068", "structure_Å": "C1 0.00 0.00 1.60; H2 0.79 0.06 2.36; C3 -1.30 0.48 2.00; H4 -1.35 1.17 2.86; C5 -2.53 -0.08 1.51; C6 -3.88 0.18 1.99; H7 -4.03 1.04 2.66; C8 -4.77 -0.94 2.20; H9 -5.67 -0.75 2.79; C10 -4.42 -2.34 2.03; H11 -5.02 -3.07 2.59; C12 -3.39 -2.77 1.15; H13 -2.66 -3.92 1.75; Rh(s) 0.43 1.29 0.05; Rh(s) 0.36 -1.38 0.12; Rh(s) -2.25 1.33 0.04; Rh(s) -2.28 -1.48 0.09; Rh(s) -4.93 1.21 0.11; Rh(s) -5.09 -1.48 0.11; Rh(s) -5.02 -4.18 0.00; Rh(s) -2.29 -4.16 0.16"}}, "run_times": ["a search for a fragment's poses with the learned potential PET-MAD (93 atoms): 893 s on 16 vCPUs (AMD EPYC).", "a search for a step's saddles with the learned potential PET-MAD (93 atoms): 821 s on 16 vCPUs (Intel Xeon).", "rev-vdW-DF2 search for a saddle and its ends in our DFT code, with the learned potential PET-MAD choosing the steps (93 atoms): 985 s on 16 vCPUs (AMD EPYC).", "rev-vdW-DF2 relaxation of a slab in our DFT code (80 atoms): 67 s on 16 vCPUs (Intel Xeon).", "rev-vdW-DF2 single point on a slab in our DFT code, with a search for lower electronic states, 3 runs (80 to 93 atoms): 36 to 509 s each on 16 vCPUs (AMD EPYC).", "r²SCAN+rVV10 single point on a slab in our DFT code, with a search for lower electronic states, 2 runs (80 to 93 atoms): 157 to 227 s each on 16 vCPUs (AMD EPYC).", "optB88-vdW single point on a slab in our DFT code, with a search for lower electronic states, 2 runs (80 to 93 atoms): 87 to 129 s each on 16 vCPUs (Intel Xeon).", "RPBE single point on a slab in our DFT code, with a search for lower electronic states, 2 runs (80 to 93 atoms): 97 to 153 s each on 16 vCPUs (Intel Xeon).", "searches for saddles and their ends with a learned potential, and not DFT (93 atoms): 37 s on one shared H100.", "rev-vdW-DF2 force constants of an adsorbate by finite differences in our DFT code, 3 runs (93 atoms): 406 to 895 s each on 16 vCPUs (AMD EPYC)."]}